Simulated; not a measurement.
{"formula": "Rb2ZnPdF6", "space_group": "Fm-3m", "property": "effective masses", "method": {"name": "r²SCAN without spin–orbit coupling or phonons, as the bare bands' conductivity masses, averaged over each edge's carriers at 300 K", "program": "The DFT code and BoltzTraP2 26.3.1", "known_error": "We have no test on magnets, whose masses depend strongly on the functional."}, "notes": ["The distance to the next band is the least at one k-point, among the states within 0.1 eV of the edge.", "The masses are averaged over magnetic domains.", "The moments are held in their order, which a real crystal may have lost at 300 K. Another order, even of nearly the same energy, can halve or double a heavy mass.", "The remaining notes are on the crystal's structure and ground state.", "r²SCAN can choose the wrong magnetic order, or give one to a crystal that really has none."], "caution": "Some of these results are doubtful; see the notes after them.", "structure": {"cell": {"a": 8.419}, "sites": [["Rb", "8c", 0.25, 0.25, 0.25], ["Zn", "4a", 0, 0, 0], ["Pd", "4b", 0.5, 0.5, 0.5], ["F", "24e", 0.2408, 0, 0]], "relaxed_in": "r²SCAN", "starting_structure": "a calculated one from the Alexandria database"}, "values": {"electron_mass_mₑ": 2.6, "electron_density_of_states_mass_mₑ": 2.5, "effective_density_of_conduction_states_at_300_K_per_cm3": 1e+20, "distance_to_the_next_conduction_band_of_its_spin_eV": 0.26, "hole_mass_mₑ": 1.2, "hole_density_of_states_mass_mₑ": 2.6, "effective_density_of_valence_states_at_300_K_per_cm3": 1e+20, "distance_to_the_next_valence_band_of_its_spin_eV": 0.52}, "ground_state": {"method": "r²SCAN", "program": "dft", "energy_above_hull_meV_per_atom": 13, "magnetic_order": "antiferromagnetic"}, "notes_on_the_results": {"notes": ["The gap of these bands, 1.57 eV, is well under HSE06's, 3.29, so their edges may be other states than the real ones, or have other shapes.", "The magnetic cell is twice as large as the crystal's primitive cell. That folds the bands, so the next band can be the same one, brought from another wavevector.", "The remaining notes are on the crystal's structure and ground state.", "Without a U, the gap in r²SCAN of a compound with moments on an open d shell can be several times too narrow."]}, "run_times": {"this_property": ["r²SCAN single point with band energies, 6 runs (20 atoms, 216 k-points, spin-polarised): from 13 s (bands at 92 k-points) to 72 s (bands at 320 k-points) on 16 vCPUs, summing to 3.8 min.", "BoltzTraP2, band interpolation and Boltzmann transport (20 atoms, 6 bands, 293 irreducible k-points): 4 s on 4 vCPUs (AMD EPYC).", "Together these used 60 vCPU-minutes."]}}